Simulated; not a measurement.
{"formula": "CaAuGa", "space_group": "P-6m2", "property": "plasma frequency and Fermi velocity", "method": {"name": "r²SCAN", "program": "The DFT code and BoltzTraP2 26.3.1", "known_error": "In our tests on 28 metals, its plasma frequencies missed the measured ones by 13% in the median and were mostly too high, most of all in the magnets Fe and FeSn, at 1.7 and 2.6 times the measured."}, "notes": ["BoltzTraP2 interpolated the bands from 270 irreducible k-points. The sums over the Fermi surface are at 300 K, without spin–orbit coupling. The plasma frequency is Drude's, unscreened. All electrons are taken to have one mean free path λ, which isn't calculated. Correlations that make electrons heavier are left out."], "caution": "The crystal's structure or ground state is in some doubt; see the notes after the results.", "values": {"plasma_frequency_eV": 5.76, "rms_fermi_velocity_1e5_m_per_s": 8.15, "resistivity_times_mean_free_path_1e-16_ohm_m2": 12.7, "lowest_plasma_frequency_eV": 5.74, "highest_plasma_frequency_eV": 5.79, "resistivity_times_mean_free_path_along_best_axis_1e-16_ohm_m2": 12.6, "resistivity_times_mean_free_path_along_worst_axis_1e-16_ohm_m2": 12.8}, "structure": {"cell": {"a": 4.509, "c": 3.72}, "sites": [["Ca", "1a", 0, 0, 0], ["Au", "1d", "1/3", "2/3", 0.5], ["Ga", "1f", "2/3", "1/3", 0.5]], "relaxed_in": "r²SCAN", "starting_structure": "a calculated one from the Alexandria database"}, "ground_state": {"method": "r²SCAN", "program": "dft", "energy_above_hull_meV_per_atom": 30, "magnetic_order": "none"}, "notes_on_the_results": {"notes": ["The plasma frequency is 5.74 eV in the ab plane and 5.79 along c, with a root mean square of 5.76. On their own k-mesh, these sums have 0.42 states per eV and atom at the Fermi level.", "The resistivity times λ is 12.8 × 10⁻¹⁶ Ω m² in the ab plane and 12.6 along c, with a harmonic mean of 12.7.", "The remaining notes are on the crystal's structure and ground state.", "The crystal lies 30 meV per atom above another structure of this formula, one built by analogy with a form of AcAuGa, in space group Imm2.", "Another structure of this formula, a measured one (COD 1510615) in space group Pnma, lies 23 meV per atom below the crystal."]}, "run_times": {"this_property": ["r²SCAN single point with band energies, 3 runs (3 atoms, 891 k-points): from 14 s (bands at 98 k-points) to 19 s (bands at 320 k-points) on 4 vCPUs (Intel Xeon), summing to 48 s.", "BoltzTraP2, band interpolation and Boltzmann transport, 2 runs (3 atoms, 4 bands): 8 s (98 irreducible k-points) and 8 s (270 irreducible k-points) on 4 vCPUs (AMD EPYC).", "Together these used 4.3 vCPU-minutes."]}}